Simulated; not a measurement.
{"material": "amorphous Si₉₅H₅ at 2.312 g/cm³", "nominal_atomic_percent": {"H": 5.0, "Si": 95.0}, "how_its_cells_were_made": "Learned potentials (NEPs) cooled 6 melts of about 104 atoms (starting temperature 1900 to 2200 K) at 4.1 to 300 K/ps, at the stated density. Of several coolings of each, the amorphous one of lowest energy was annealed by the learned potential PET-MAD. The amorphous ones were 5 from NEP89 and 1 from the NEP fitted to PBEsol. VASP, in r²SCAN+rVV10 without spin, then relaxed each glass's atoms at 0 K. Springs hindered gas molecules from forming while it was hot. The density is an input. So fast a quench leaves far more dangling bonds than a real film has, and the composition may really crystallise or unmix.", "cells": 6, "density": {"method": "It's an input.", "g_per_cm3": 2.31}, "pressure": {"method": "The static pressure at that density, in r²SCAN+rVV10 by our DFT code.", "known_error": "It was within 1.5 GPa of VASP's in 19 films. It depends on the quench, and isn't a prediction of a deposited film's stress.", "gpa": 1.5}, "thermal_conductivity": {"method": "Calculated by the harmonic theory of Allen and Feldman, in r²SCAN+rVV10 without spin, by our plane-wave PAW DFT code. That relaxed each cell's atoms again at its volume, to 0.003 eV/Å, and found its force constants by perturbation theory, at 500 eV and the k-point (¼, ¼, ¼). They were interpolated to 4×4×4 wavevectors. The long-ranged forces of the Born charges are left out in every cell, where the filled and empty levels at that k-point, which may be a defect's, lie within 0.5 eV, and the levels there are smeared by 0.05 eV. A mode's diffusivity sums its couplings to the others by the heat flux, and we gave that sum's delta function a Gaussian's standard deviation of 1.1 meV, which is four spacings of the lower half of the modes. The modes have Bose–Einstein statistics, and the structure is frozen at every temperature. Anharmonicity, the long free paths of sound waves, any electrons' heat and a film's interfaces are left out.", "known_error": "It failed its check, and can read far too low. For 17 films of silicon nitride, silicon and carbon at room temperature, it gave a median 0.7 of the measured value, and 0.4 to 1.0 for eight in ten. It told them apart no better than one constant does. Hydrogenated silicon came out at a third of the measured value, and a bulk diamond-like carbon at under a tenth. Three carbon films read 0.8 to 1.5 at room temperature, and 0.4 to 0.9 at 100 K.", "numerical_tests": "In tests on ten networks' cells, more k-points moved the value at 300 K by 1% or less, and the Born charges' forces by up to 3%. Twice the atoms raised silicon's by 11%. VASP's force constants, with our own sum, agreed within about 1% in one cell.", "cautions": ["Some of these results are doubtful; see the notes after them."], "at_300_k_w_per_m_k": 0.751, "its_standard_error_over_the_cells": 0.008, "by_cell_at_300_k_w_per_m_k": {"1": 0.72, "2": 0.765, "3": 0.778, "4": 0.749, "5": 0.751, "6": 0.743}, "thermal_diffusivity_at_300_k_mm2_per_s": 0.442, "by_temperature_w_per_m_k": {"100 K": 0.454, "150 K": 0.594, "200 K": 0.674, "250 K": 0.721, "300 K": 0.751, "400 K": 0.783, "500 K": 0.8, "600 K": 0.809}, "notes_on_the_results": {"cautions": ["In cells 2, 3, 4 and 5, halving or doubling the Gaussian changes the value at 300 K by 11 to 13%.", "In every cell, halving or doubling the Gaussian changes the value at 100 K by 13 to 19%."]}}, "minimum_thermal_conductivity": {"method": "Cahill and Pohl's formula, for comparison, with the speeds of sound from Voigt's averages of VASP's r²SCAN+rVV10 elastic constants. For those a learned potential proposed how the ions follow a strain.", "known_error": "For 17 films, the value at 300 K was a median 0.75 of the measured one, and 0.55 to 1.5 for eight in ten. It told them apart no better than one constant does.", "longitudinal_and_transverse_speeds_km_per_s": [7.7, 4.4], "at_300_k_w_per_m_k": 1.1, "at_high_temperature_w_per_m_k": 1.3}, "thermodynamics": {"method": "Our harmonic sums over the same r²SCAN+rVV10 modes of our DFT code, at constant volume.", "known_error": "They weren't checked against measurements. They leave out anharmonicity, expansion, the glass transition and the configurational entropy.", "heat_capacity_j_per_g_k": {"100 K": 0.299, "150 K": 0.465, "200 K": 0.589, "250 K": 0.676, "300 K": 0.735, "400 K": 0.806, "500 K": 0.844, "600 K": 0.867}, "vibrational_entropy_at_300_k_j_per_k_and_mole_of_atoms": 20.0, "zero_point_energy_mev_per_atom": 65.9}, "vibrations": {"method": "Our sums over the same harmonic r²SCAN+rVV10 modes and Allen–Feldman diffusivities of our DFT code, with the cells pooled. A participation ratio is 1 where all atoms share a mode's energy equally.", "known_error": "They weren't checked against measurements. In four cells of various glasses, VASP's wavenumbers agreed within about 5 cm⁻¹ (root mean square). So small a cell describes the lowest band poorly, and overstates a localised mode's participation ratio.", "columns": ["per cent of the modes", "their mean diffusivity in mm²/s", "per cent of the conductivity at 300 K", "their mean participation ratio at Γ"], "by_wavenumber_per_cm": {"0 to 100": [4.6, 1.424, 18.8, 0.48], "100 to 200": [28.4, 0.559, 43.8, 0.56], "200 to 300": [9.9, 0.73, 18.4, 0.45], "300 to 400": [16.1, 0.324, 12.0, 0.44], "400 to 500": [26.3, 0.119, 6.3, 0.36], "500 to 600": [10.6, 0.035, 0.7, 0.14], "600 to 700": [1.9, 0.007, 0.0, 0.02], "700 to 800": [0.3, 0.001, 0.0, 0.01], "900 to 1000": [0.1, 0.0, 0.0, 0.02], "1000 to 1100": [0.1, 0.0, 0.0, 0.01], "1200 to 1300": [0.1, 0.0, 0.0, 0.01], "1300 to 1400": [0.1, 0.0, 0.0, 0.01], "1500 to 1600": [0.1, 0.0, 0.0, 0.01], "2000 to 2100": [0.7, 0.001, 0.0, 0.01], "2100 to 2200": [0.7, 0.002, 0.0, 0.01], "2200 to 2300": [0.1, 0.0, 0.0, 0.01]}}, "run_times": ["r²SCAN+rVV10 relaxation, perturbation theory and Allen–Feldman sums in our DFT code, 6 runs (101 to 106 atoms): 1,411 to 1,971 s each on 16 vCPUs (AMD EPYC)."]}